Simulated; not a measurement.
{"what": "Modifying a surface, as before an etch: added Cl, on bare NbN(100)", "coverage": "6 Cl atoms in the cell, which is 7.7 per nm², or 3/4 for each (1×1) cell of the unreconstructed face", "series": "The coverage changes, through 1, 2, 4, 6, 8, 12 and 16 in the cell.", "method": "Plane-wave PAW DFT in our DFT code, with a smooth cutoff centred on 570 eV, a shifted 4×4 mesh, a dipole correction, and Gaussian smearing of 0.2 eV, extrapolated to zero. Slabs and gases were relaxed in r²SCAN+rVV10. RPBE and rev-vdW-DF2 are single points on the r²SCAN+rVV10 structures and lattice, and of those only rev-vdW-DF2 has dispersion. The cell keeps the untreated lattice, so a modified layer can be strained. Energies have no zero-point, thermal or spin–orbit terms, and none is a barrier. Each slab's energy had a search for lower electronic states, spin-polarised ones included. Each gas is the lowest of a few shapes, in each functional's own lowest spin, which needn't be the measured ground state.", "starting_surface": "Nb₃₂N₃₂, over 77.5 Å². The slab was cut from the bulk crystal, with 4 atomic layers. The lowest 2 are held at the bulk's places.", "search": "Basin hopping with short anneals, on the learned potentials PET-MAD-XS and PET-MAD-S (1.6), which have no spin, tried 7,318 structures, with the added atoms on the surface, in its bonds and beneath it. From the lowest, 200 more were tried on another learned potential. The lowest structures on like materials and with other added elements were also tried here, first on a learned potential. The surface's own atoms could move, but none was added or lost. A structure didn't count if a molecule had come off, if two like added atoms had bonded, if one lay among the held atoms, or if it stood over 6 Å above the starting top. DFT calculated 19 of them and relaxed 7, with PET-MAD-S choosing the optimiser's steps. DFT ranked them without spin, apart from the few that had a search for lower states, and then tried 5 of the others again with spin. The lowest in this cell needn't be the real surface's form, nor one that it can reach.", "known_errors": "This surface's values haven't been checked against measurements. On elemental metals, r²SCAN+rVV10 overbound 14 measured adatoms by a mean 12% of their bonds (0.41 eV), and RPBE erred by 5%. Against nine measured enthalpies of reactions among main-group gases, the bare electronic energies were off by a mean 2% (0.16 eV) in r²SCAN+rVV10, 8% in RPBE, 5% in rev-vdW-DF2 and 2% in HSE06. Against four of tungsten's fluorides, which also lack spin–orbit coupling, r²SCAN+rVV10 overbound by a mean 7% (0.9 eV). Removal energies haven't been checked against measurements, and aren't etch rates. They can jump by several eV between coverages, with how well the hole heals. Of about 1,600 whose remaining atoms another calculation also reached, a fifth were over 10% lower with the rest in its lowest known form. RPBE's removal energies can be far below the others'. In one test each on Si, TiN and HfO₂, relaxing the slabs in RPBE at its own volume raised them by 1, 5 and 19% (up to 0.65 eV), which closed under a fifth of that difference. A second search, twice as hard and from another seed, ended over 0.05 eV a cell above or below the first in 3 of 78 plain overlayers, and in 33 of 76 rebuilt layers. Those 33 differed by a median 3% of the mean reaction energy (0.04 eV), and four by over 10%. On the same structures and one k-point, VASP differed from our DFT code by a mean 0.7% in both 173 reaction energies (0.01 eV) and 100 removal energies (0.03 eV).", "doubts": ["Some of these results are doubtful; see the notes after them."], "lowest_structure_in_r²SCAN+rVV10": "The added atoms lie on the surface, and break none of its back bonds.", "reaction_energies_eV (negative is downhill)": [{"reaction": "1/2 Cl₂(g) → Cl(surface)", "mean_from_the_starting_surface": {"r²SCAN+rVV10": -2.44, "RPBE": -1.75, "rev-vdW-DF2": -2.21}, "methods_on_its_sign": "they agree", "mean_from_4_to_6_in_the_cell": {"r²SCAN+rVV10": -2.04, "RPBE": -1.24, "rev-vdW-DF2": -1.9}}, {"reaction": "Cl(g) → Cl(surface)", "mean_from_the_starting_surface": {"r²SCAN+rVV10": -3.75, "RPBE": -3.04, "rev-vdW-DF2": -3.63}, "methods_on_its_sign": "they agree"}, {"reaction": "HCl(g) → Cl(surface) + 1/2 H₂(g)", "mean_from_the_starting_surface": {"r²SCAN+rVV10": -1.48, "RPBE": -0.84, "rev-vdW-DF2": -1.35}, "methods_on_its_sign": "they agree"}], "taking_off_an_atom": {"about": "The energy to take one atom of the surface into the gas, alone or with ligands from within 5 Å. PET-MAD-S ranked up to 12 unlike atoms that have enough within that reach, mostly with only their own and the nearest others, and DFT relaxed what the easiest of those left behind. That had no further search, so each value is an upper bound on its reaction's energy in this cell. A lone atom was taken from a modified site. Bonds and moves are net changes, since a like atom can drop into the hole. Only these products were tried.", "from_this_surface": [{"leaves_as": "NbCl(g)", "its_unpaired_electrons_in_r²SCAN+rVV10": 4, "energy_eV": {"r²SCAN+rVV10": 7.39, "RPBE": 5.8, "rev-vdW-DF2": 8.01}, "methods_on_the_sign": "they agree", "bonds_cut": {"Nb–N": 5}, "its_ligands": "It had 1 of its 1 ligand already.", "atoms_tried": 7, "largest_move_of_the_rest_Å": 0.28}, {"leaves_as": "NbCl₅(g)", "its_unpaired_electrons_in_r²SCAN+rVV10": 0, "energy_eV": {"r²SCAN+rVV10": 5.05, "RPBE": 1.87, "rev-vdW-DF2": 4.85}, "methods_on_the_sign": "they agree", "bonds_cut": {"Nb–N": 5, "Nb–Cl": 4}, "its_ligands": "It had 1 of its 5 ligands, and took 4 from other atoms.", "atoms_tried": 6, "largest_move_of_the_rest_Å": 0.35}], "from_the_starting_surface": [{"leaves_as": "Nb(g)", "its_unpaired_electrons_in_r²SCAN+rVV10": 5, "energy_eV": {"r²SCAN+rVV10": 8.64, "RPBE": 7.92, "rev-vdW-DF2": 9.38}, "methods_on_the_sign": "they agree", "bonds_cut": {"Nb–N": 5}, "atoms_tried": 1, "largest_move_of_the_rest_Å": 0.2}]}, "the_modified_layer": {"about": "All in r²SCAN+rVV10, as means over each group. For the surface's own atoms, two numbers are the values before and after the modification. Bonds are judged by distance. A back bond joins two of the starting surface's atoms, other than H and terminal groups, and counts as broken once it's 25% longer or another atom has gone into it. ICOHP (more negative for a stronger covalent bond, and not a bond energy) and the bond order ICOBI come from our DFT code's own, still provisional projection, and compare only between bonds of the same elements. Bader's charges are left out where their basins are in doubt. Löwdin's depend on the projection, and show only trends.", "added_atoms": [{"atoms": "6 Cl, bonded to 1 Nb", "height_over_those_Å": 2.3, "Bader_charge_e": -0.51, "Löwdin_charge_e": -0.22, "Cl–Nb": {"length_Å": 2.32, "ICOHP_eV": -5.18, "ICOBI": 0.92}}], "lowest_and_highest_added_atom_over_the_starting_top_Å": [2.18, 2.27], "mean_distance_to_the_nearest_like_added_atom_Å": {"Cl": 3.34}, "the_surface's_atoms": [{"atoms": "6 Nb, bonded to 1 Cl of the added atoms", "rise_Å": 0.23, "Bader_charge_e": [1.81, 2.1], "change_of_Löwdin_charge_e": 0.11, "back_bonds_an_atom": {"before": 5.0, "kept": 5.0}, "kept_back_bonds": {"to": "N", "length_Å": [2.19, 2.215], "ICOHP_eV": [-3.76, -3.43], "ICOBI": [0.57, 0.491]}}], "broken_back_bonds_in_the_cell": 0}, "levels_eV": {"work_function_before_and_after": {"r²SCAN+rVV10": [3.18, 6.23], "RPBE": [3.0, 5.98], "rev-vdW-DF2": [3.56, 6.25]}, "its_change": {"r²SCAN+rVV10": 3.06, "RPBE": 2.98, "rev-vdW-DF2": 2.69}}, "other_structures": {"others_that_r²SCAN+rVV10_relaxed_to_within_0.01_to_0.2_eV_a_cell": 2, "some_with_other_sites_or_bonds (which needn't be the next lowest)": [{"r²SCAN+rVV10_energy_above_this_one_eV_a_cell": 0.2, "added_atoms": "3 Cl bonded to 1 Nb; 3 Cl bonded to 2 Nb. Broken bonds of the surface's own: 4."}, {"r²SCAN+rVV10_energy_above_this_one_eV_a_cell": 0.21, "added_atoms": "4 Cl bonded to 2 Nb; 2 Cl bonded to 1 Nb. Broken bonds of the surface's own: 1."}]}, "structure": {"about": "Relaxed in r²SCAN+rVV10, in Cartesian Å, and without its 32 deepest atoms.", "cell": [[8.805, 0.0, 0.0], [0.0, 8.805, 0.0], [0.0, 0.0, 26.0]], "added": ["Cl 0.02 4.37 11.03", "Cl 4.38 4.38 11.02", "Cl 2.24 6.95 10.99", "Cl 6.56 6.96 10.98", "Cl 6.64 1.84 10.94", "Cl 2.17 1.84 10.94"], "others": ["Nb 8.75 4.42 8.73", "Nb 4.42 4.36 8.73", "N 6.59 4.43 8.73", "N 0.01 6.59 8.72", "Nb 2.15 6.63 8.69", "Nb 6.68 6.58 8.68", "N 4.42 2.17 8.64", "Nb 6.55 2.25 8.64", "Nb 2.27 2.21 8.63", "N 2.20 4.41 8.62", "N 4.39 6.59 8.57", "N 2.17 8.80 8.53", "N 0.00 2.20 8.52", "N 6.59 8.80 8.48", "Nb 8.79 8.74 8.44", "Nb 4.34 8.77 8.43", "Nb 8.72 6.72 6.52", "Nb 6.69 4.32 6.52", "Nb 2.31 4.30 6.47", "Nb 4.32 2.34 6.46", "Nb 4.30 6.74 6.45", "N 0.10 4.52 6.45", "N 2.12 6.52 6.45", "N 6.51 6.53 6.44", "N 4.48 4.53 6.44", "Nb 8.71 2.35 6.43", "N 6.53 2.10 6.42", "Nb 2.38 8.70 6.42", "N 2.12 2.10 6.41", "Nb 6.78 8.69 6.40", "N 0.16 0.13 6.37", "N 4.57 0.13 6.36"]}, "notes_on_the_results": {"doubts": ["In r²SCAN+rVV10 the work function of the slab's held back has moved by -0.23 eV (7%), so the slab is thin for this layer."]}, "run_times": ["r²SCAN+rVV10 relaxation of the starting surface in our DFT code, with other functionals' single points (64 atoms): 2,398 s on 16 vCPUs (Intel Xeon).", "r²SCAN+rVV10 relaxations of a gas in our DFT code, with other functionals' single points, 7 runs (1 to 6 atoms): 29 to 2,708 s each on 8 vCPUs (AMD EPYC, AMD EPYC 9755).", "relaxations with the treatment undone, on the learned potential PET-MAD-S (1.6): 19 s on 32 vCPUs (Intel Xeon 6975P-C).", "r²SCAN+rVV10 relaxations of the surfaces that products leave behind, in our DFT code, with other functionals' single points, 2 runs (63 to 68 atoms): 1,122 to 2,471 s each on 32 vCPUs (Intel Xeon 6975P-C).", "basin hopping on the learned potentials PET-MAD-XS and PET-MAD-S (1.6), 2 runs (70 atoms): 680 to 851 s each on 16 vCPUs (AMD EPYC, Intel Xeon).", "random changes to structures, with no calculation: 7 s on 4 vCPUs (AMD EPYC).", "relaxations with a learned potential, and not DFT, 3 runs (70 atoms): 3 to 15 s each on one shared H100.", "r²SCAN+rVV10 relaxations of a coverage's candidates in our DFT code, with other functionals' single points, 2 runs (70 atoms): 3,072 to 5,004 s each on 32 vCPUs (Intel Xeon 6975P-C).", "a look for atoms to remove, on the learned potential PET-MAD-S (1.6): 35 s on 32 vCPUs (AMD EPYC 9755)."]}